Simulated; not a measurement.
{"step": "SiH2I2* → SiH2I* + I*", "face": "HfSi(210)", "about": "Part of a network of reactions for the thermal atomic layer deposition of HfSi on itself. The slab was cut from the crystal at rev-vdW-DF2's lattice (a = 6.878, b = 3.778, c = 5.234 Å), and is 6.0 Å thick, with its lowest 42% of atoms held and Si outermost. In rev-vdW-DF2 it had the lowest surface energy of 39 endings of 9 low-index faces that aren't polar, each in its smallest cell, at chemical potentials midway between those of the film's equilibria with its two neighbouring solids. In rev-vdW-DF2's tests of this slab with Cl, CO and an adatom, a finer k-mesh than the energies' moved an energy of adsorption by up to 0.004 eV (0.2%), a wider cell (where the site was the same) by 0.009 eV (0.5%), and more held layers by 0.07 eV (4.1%), where the percentages are of those energies' mean size.", "method": "Plane-wave PAW DFT in our DFT code. rev-vdW-DF2 made the structures and vibrations, from starts that learned potentials proposed, and r²SCAN+rVV10, optB88-vdW and RPBE are single points on those structures. optB88-vdW is close kin to rev-vdW-DF2, so their agreement shows little, and RPBE has no dispersion, so it binds large fragments too weakly. A star marks what is adsorbed. Each fragment is alone in its cell on a clean face, where a film that grows is crowded and rough. Energies are electronic, with no zero-point energy unless they say so. The slab is Hf24Si24, with its lowest 20 atoms held, in a cell of 1.07 nm² by 22.5 Å, with a dipole correction. Its k-mesh is 2×2 shifted for structures and 3×3 for energies, which are extrapolated from a Gaussian smearing of 0.2 eV. Each energy had a search for lower electronic states. rev-vdW-DF2's also tested for a magnet, and the other methods have spin only where it found one. Wavenumbers are with the slab held still, so by the reduced mass the stretch of a bond to one of its atoms is too low, by up to about half where that atom is much the lighter. Reactants and products are each at their lowest found, and apart, from runs that aren't among those timed here. For a metal complex that any cycle doses, a whole silane, H2, O2, O3 and N2O, that is only among the forms in which it lands from the gas. Free molecules and solids were relaxed in rev-vdW-DF2 too, in cells and meshes of their own, and each method has one cutoff for them and the slab. Atoms count as bonded within 1.22 times the sum of their covalent radii plus 0.1 Å, and hollows of different stacking aren't told apart.", "search": "The learned potential PET-MAD began 18 scans and 40 guesses with the bonds half made, and refined the lowest, which it also tried at 24 other places. Another learned potential climbed from 32 copies of the lowest tops. DFT tried 2 of the lowest paths, and a lower one may exist. Moves between sites and conformers are taken to be faster than the step. One calculator jumped between all these structures, which is the likely cause of any warning on its trajectory's energy.", "known_errors": ["Against 15 barriers of small molecules on Ru, Rh, Ir and NiAl, derived from measurements (three are those of functionals that match molecular beams, one of them RPBE), the mean absolute error was 0.41 eV (46% of the mean size) in rev-vdW-DF2, 0.50 (55%) in r²SCAN+rVV10, 0.35 (39%) in optB88-vdW and 0.16 (18%) in RPBE. On average rev-vdW-DF2 put the 7 from the gas 0.56 eV (77%) too low, the 5 splittings on the surface 0.29 eV (31%) too low and the 3 recombinations 0.28 eV (22%) too high. In rev-vdW-DF2, 29 differences between them of over 0.2 eV (0.87 on average) were 58% off, and 86% had the right sign. So rev-vdW-DF2 missed our pass mark (0.2 eV and 25%, with differences under 50% off and 85% right in sign). RPBE met it. Trends between faces are barely tested. No measured case had a halogen, a precursor or a large ligand, or was on Mo or a silicide.", "A random 162 steps were searched again on PET-MAD alone, about three times as hard and from another seed. In rev-vdW-DF2 its top was over 0.1 eV lower (about 14% of a typical barrier) in 24, and that much higher in 11. Only 10 of the lower ones were converged saddles that lead to the products, and those were at most 0.5 eV lower.", "As a test of the program alone, VASP made r²SCAN+rVV10 single points on the same structures for 1099 steps of smaller fragments without spin. Its barriers differed from our DFT code's by a mean 0.004 eV (0.6% of their mean size), and by at most 0.03."], "outcome": "In DFT a rough band between a minimum of the reactants and one of the products showed no saddle above both, so the top is the highest minimum on it.", "top_above_the_reactants_eV": {"rev-vdW-DF2": 0.0, "r²SCAN+rVV10": 0.0, "optB88-vdW": 0.0, "RPBE": 0.0, "range": "0.00 eV, of values near zero (0.00 eV without RPBE)"}, "top_above_the_free_molecule_eV": {"rev-vdW-DF2": -2.4, "r²SCAN+rVV10": -2.37, "optB88-vdW": -2.48, "RPBE": -1.2, "range": "1.28 eV, 61% of their mean size (0.11 eV without RPBE)", "signs": "agree"}, "reaction_energy_eV": {"rev-vdW-DF2": -0.4, "r²SCAN+rVV10": -0.48, "optB88-vdW": -0.36, "RPBE": -0.45, "range": "0.12 eV, 28% of their mean size (0.12 eV without RPBE)", "signs": "agree"}, "rates": {"about": "By transition-state theory, at kT/h over the highest in free energy of the top and the two sides, with no tunnelling, diffusion or count of equivalent paths. Where two fragments meet, a constant is per site, and is to be multiplied by both coverages. The adsorbate's atoms vibrate harmonically on a rigid slab, with imaginary modes and those under 50 cm⁻¹ raised to that, which understates the entropy of what is loosely bound.", "°C": [200, 300, 400], "forward": "In every method its free energy only falls, so it's at the theory's ceiling of kT/h, about 1e13 per s.", "backward": {"rev-vdW-DF2_zero_point_change_to_the_top_eV": 0.0, "rev-vdW-DF2_prefactor_over_the_top_at_300_°C_per_s": "3.9e+13", "log10_rate_constant_per_s": {"rev-vdW-DF2": [9.1, 10.0, 10.6], "r²SCAN+rVV10": [8.3, 9.3, 10.0], "optB88-vdW": [9.6, 10.3, 10.9], "RPBE": [8.7, 9.6, 10.3], "range": [1.3, 1.0, 0.9], "range_without_RPBE": [1.3, 1.0, 0.9]}}, "from_the_gas": {"about": "Of an ideal gas that is trapped at every collision, and then either leaves or takes this step, on 15 sites a nm².", "collisions_per_site_and_s_at_10_Pa": [4800.0, 4400.0, 4000.0], "log10_chance_per_collision": {"rev-vdW-DF2": [0.0, 0.0, 0.0], "r²SCAN+rVV10": [0.0, 0.0, 0.0], "optB88-vdW": [0.0, 0.0, 0.0], "RPBE": [0.0, 0.0, 0.0], "range": [0.0, 0.0, 0.0], "range_without_RPBE": [0.0, 0.0, 0.0]}}}, "in_rev-vdW-DF2": {"apart": {"SiH2I2*": "I to 1 Hf (×2); Si to 1 Hf", "I*": "I to 1 Hf", "SiH2I*": "Si to 2 Hf and 1 Si; H to 1 Hf; I to 1 Hf"}, "along_the_path": {"before": {"eV_against_the_top_on_the_structures_mesh": 0.0, "parting_Si2–I5_Å": 3.15, "bonded": "I to 1 Hf (×2); Si to 1 Hf"}, "top": {"eV_against_the_top_on_the_structures_mesh": 0.0, "parting_Si2–I5_Å": 3.15, "bonded": "I to 1 Hf (×2); Si to 1 Hf"}, "after": {"eV_against_the_top_on_the_structures_mesh": -0.17, "parting_Si2–I5_Å": 4.18, "bonded": "I to 1 Hf (×2); Si to 2 Hf and 2 Si; H to 1 Hf"}}, "at_the_top": {"bonds_to_the_slab_Å": {"I1–Hf(s)": [2.82], "Si2–Hf(s)": [2.7], "I5–Hf(s)": [2.8]}, "own_bonds_Å": {"I1–Si2": 3.1, "Si2–H3": 1.51, "Si2–H4": 1.5}, "bader_charge_e": -1.01, "bader_charges_e": {"I1": -0.48, "Si2": 1.23, "H3": -0.64, "H4": -0.65, "I5": -0.48}, "work_function_eV": {"clean": 4.4, "with_it": 5.04}, "d_band_centre_of_the_bonded_atoms_when_clean_eV": 1.4, "largest_move_of_a_slab_atom_Å": 0.24, "wavenumbers_cm-1": "62i 28 31 40 53 113 122 124 224 431 541 635 885 2052 2100", "structure_Å": "I1 0.00 0.00 2.60; Si2 -3.00 0.11 1.82; H3 -3.19 -0.97 2.85; H4 -2.85 1.40 2.58; I5 -6.00 0.72 2.57; Hf(s) 0.20 -0.04 -0.21; Hf(s) -3.05 -0.27 -0.86; Hf(s) -6.05 1.07 -0.20"}}, "notes": ["Another path has a saddle in rev-vdW-DF2, at +0.30 eV from this top."], "doubts": ["Some of these results are doubtful; see the notes after them."], "notes_on_the_results": {"doubts": ["On PET-MAD the molecule broke as it landed in 76 of 112 tries, so it probably also has a faster way to split than this one."]}, "run_times": ["a search for a fragment's poses with the learned potential PET-MAD (53 atoms): 551 s on 16 vCPUs (AMD EPYC).", "a search for a step's saddles with the learned potential PET-MAD (53 atoms): 661 s on 16 vCPUs (AMD EPYC).", "rev-vdW-DF2 search for a saddle and its ends in our DFT code, with the learned potential PET-MAD choosing the steps, 2 runs (53 atoms): 410 to 1,028 s each on 16 vCPUs (AMD EPYC, Intel Xeon).", "rev-vdW-DF2 relaxation of a slab in our DFT code (48 atoms): 69 s on 16 vCPUs (Intel Xeon).", "rev-vdW-DF2 single point on a slab in our DFT code, with a search for lower electronic states, 3 runs (48 to 53 atoms): 25 to 431 s each on 16 vCPUs (Intel Xeon).", "r²SCAN+rVV10 single point on a slab in our DFT code, with a search for lower electronic states, 2 runs (48 to 53 atoms): 90 to 107 s each on 16 vCPUs (AMD EPYC).", "optB88-vdW single point on a slab in our DFT code, with a search for lower electronic states, 2 runs (48 to 53 atoms): 44 to 50 s each on 16 vCPUs (AMD EPYC, Intel Xeon).", "RPBE single point on a slab in our DFT code, with a search for lower electronic states, 2 runs (48 to 53 atoms): 24 to 45 s each on 16 vCPUs (AMD EPYC).", "searches for saddles and their ends with a learned potential, and not DFT (53 atoms): 5 s on one shared H100.", "rev-vdW-DF2 force constants of an adsorbate by finite differences in our DFT code (53 atoms): 584 s on 16 vCPUs (AMD EPYC)."]}